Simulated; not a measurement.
{"formula": "Ni6RhGa", "space_group": "C2/m", "property": "electric field gradients and quadrupole couplings", "method": {"name": "r²SCAN", "program": "our DFT code", "known_error": "In our tests on 74 crystals, none a known magnet or with a U, 83 quadrupole couplings lay typically 10% from the measured ones, but small ones can be far off, and in four salts with nearly degenerate d orbitals Fe's Mössbauer splittings were mostly 1.6 to 3 times too large."}, "notes": ["The gradients are for atoms at rest. Vzz is the tensor's principal value of largest size. A coupling is the size of eQVzz/h, for the isotope's tabulated quadrupole moment Q (Stone, IAEA, INDC(NDS)-0833, 2021). A site's number counts its element's sites in the structure's order.", "The gradients are those of the magnetic state, whose order, uneven filling of the orbitals or slight distortion can give a site a gradient or an asymmetry that the structure's symmetry forbids. Where it makes a site's atoms differ, the largest is given. An NQR line leaves out the hyperfine field of that order, which would split it.", "The remaining notes are on the crystal's structure and ground state.", "r²SCAN can give a metal moments that are too large, or that the real one lacks, and can choose the wrong order."], "caution": "Some of these results are doubtful; see the notes after them.", "values": {"sites": {"Ni1": {"Vzz_1e21_V_per_m2": -1.14, "asymmetry": 0.46, "isotope": "61Ni", "quadrupole_coupling_size_MHz": 4.48, "highest_NQR_line_MHz": 2.32}, "Ni2": {"Vzz_1e21_V_per_m2": -1.3, "asymmetry": 0.31, "isotope": "61Ni", "quadrupole_coupling_size_MHz": 5.11, "highest_NQR_line_MHz": 2.6}, "Ni3": {"Vzz_1e21_V_per_m2": -1.38, "asymmetry": 0.72, "isotope": "61Ni", "quadrupole_coupling_size_MHz": 5.41, "highest_NQR_line_MHz": 2.93}, "Rh": {"Vzz_1e21_V_per_m2": 1.74, "asymmetry": 0.61}, "Ga": {"Vzz_1e21_V_per_m2": -0.26, "asymmetry": 0.73, "Vzz_axis": "along b", "isotope": "69Ga", "quadrupole_coupling_size_MHz": 1.07, "highest_NQR_line_MHz": 0.582}}}, "structure": {"cell": {"a": 7.973, "b": 3.563, "c": 7.107, "beta": 116.56}, "sites": [["Ni", "4i", 0.2473, 0, 0.8716], ["Ni", "4i", 0.25, 0, 0.3766], ["Ni", "4i", 0.5, 0, 0.7485], ["Rh", "2a", 0, 0, 0], ["Ga", "2c", 0, 0, 0.5]], "relaxed_in": "r²SCAN", "starting_structure": "a calculated one from the Alexandria database"}, "ground_state": {"method": "r²SCAN", "program": "our DFT code", "energy_above_hull_meV_per_atom": 72, "magnetic_order": "ferromagnetic"}, "notes_on_the_results": {"notes": ["At Ga, a coarser mesh of k-points changes the gradient by 5%.", "By Löwdin's projections, Ga's p orbital along the axis of Vzz holds 0.92 electrons, and the two across it 0.95 each on average. These counts move charge from anions to cations, so they compare only between sites with like neighbours, and to about 0.03 electron. In our tests an imbalance of under 0.2 electron followed the gradient poorly.", "The gradient at Ni1, Ni2 and Ni3 is less sure than the known error says. In our repeats of gradients over 0.3 × 10²¹ V/m² that passed our other checks, our DFT code's and VASP's sizes differed by over a quarter at 17 of 48 sites of Ni and 12 of 44 of Ir, against 4% of all others.", "At Ni1, Ni2, Ni3 and Rh, a coarser mesh of k-points may change the gradient by up to a quarter, or by 0.04 × 10²¹ V/m² where it is small.", "The remaining notes are on the crystal's structure and ground state.", "The ground state leaves out spin–orbit coupling, which is strong on Rh, and can change or remove the moments, and with them the order and any gap."]}, "run_times": {"this_property": ["Our DFT code, r²SCAN single point with electric field gradients, 2 runs (8 atoms, spin-polarised): 1.8 min (2,100 k-points) and 3.4 min (4,752 k-points) on 16 vCPUs (AMD EPYC).", "Our DFT code, r²SCAN single point (8 atoms, 1,176 k-points, spin-polarised): 84 s on 16 vCPUs (AMD EPYC).", "Together these used 1.8 vCPU-hours."]}}